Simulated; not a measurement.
{"material": "amorphous Al₀.₇Sm₀.₃O₁.₅ on GaN", "family": "amorphous insulators on GaN and silicon carbide", "design": {"channel": "GaN", "host": "Al", "guest": "Sm", "share": 0.3, "nitrogen": 0}, "what": "one cell of amorphous Al₀.₇Sm₀.₃O₁.₅", "formula": "Al32Sm14O69", "method": "Quenched from the melt with the learned potential PET-MAD, which also gave the vibrations, and relaxed with its cell in r²SCAN (our DFT code). The gap with vibrations is from one snapshot, so its difference from the gap at rest is noisy. A gap is at Γ. It passes over one filled level for every 20 anions, and up to as many empty ones that are spread over fewer than ten atoms. Our DFT code is version 0.2.0, and VASP is version 6.6.1, in our patched build r10. PET-MAD gives forces in two ways, as the gradient of its energy and by a quicker direct prediction, which needn't agree with it. This cell was quenched with the gradient, and the glasses in the method's own check against measurements with the direct forces. The optical permittivity is from r²SCAN in VASP.", "check_against_measurements": {"summary": "Barriers for holes were compared with 18 photoemission values from three groups, mostly of simple oxides on GaN. A change of insulator within one group's values was 0.63 eV off, against 1.03 eV for predicting no change, but among the metal oxides alone it was hardly better than predicting no change. Barriers for electrons failed the same check (1.6 eV off, no better than no change), and oxynitrides, the interface's own dipole and the other properties are unchecked.", "properties": {"barrier for holes": {"bar": "missed, with an error in a change of 0.63 eV, where 0.5 was allowed and predicting no change gives 1.03", "least_change_taken_as_resolved": "0.65 eV"}}, "failed": {"barrier for electrons": "an error in a change of 1.63 eV, against a bar of 0.50 and 1.60 for predicting no change"}}, "known_limit": "Against 12 measured cases on GaN and SiC, ten of this method's conduction edges were within about 0.8 eV, as often high as low. MgO's was about 3 eV too low, and that of an oxide of Al and Ti 1.5 eV too high. So a change in the barrier for electrons between insulators was no better than predicting none. Where our DFT code holds a lanthanide's 4f shell in the core, it uses pslibrary's PAW files with an added f projector. That projector was set by agreement with VASP, so a repeat in VASP isn't wholly independent.", "caveats": ["The learned potential treated Sm as Y. DFT has Sm with its 4f shell in the core, so the edges leave out any 4f levels.", "By our own rule, a cell is partly crystallised if its cations' strongest Bragg peak is over half a perfect crystal's. Glassy ones have 0.15 to 0.4 of it, and some lie between.", "The hybrid's gaps of these glasses can miss those of real films by about 2 eV either way. Silica's is 9.9 eV against a measured 8.9 (Afanas'ev and Stesmans, 2000), and MgO's barriers on GaN are 2.3 eV for holes and 0.1 for electrons, against a measured 1.2 and 2.8 (Supardan and colleagues, 2019)."], "quench_ps": 13.8, "partly_crystallised": false, "density_g_cm3": 4.576, "optical_permittivity_zz": 3.079, "gap_ev": {"r2scan": 4.353, "hse06": 5.388, "dielectric_dependent_pbe0": 6.83, "dielectric_dependent_pbe0_with_vibrations": 6.615}, "cations": {"Al": {"anions_around": 4.344, "median_bond_angstrom": 1.784}, "Sm": {"anions_around": 6.643, "median_bond_angstrom": 2.39}}, "largest_force_left_ev_angstrom": 0.031, "structure_from_learned_potential": {"lattice_angstrom": [[11.315, 0.0, 0.0], [0.0, 11.315, 0.0], [0.0, 0.0, 11.315]], "sites_fractional": [["Sm", 0.718, 0.2576, 0.5153], ["Al", 0.7676, 0.8415, 0.0745], ["Al", 0.5082, 0.4576, 0.1135], ["Al", 0.8861, 0.409, 0.3451], ["Al", 0.6931, 0.9017, 0.5695], ["O", 0.2754, 0.2556, 0.3255], ["O", 0.8765, 0.4459, 0.4986], ["O", 0.9153, 0.0649, 0.2872], ["Al", 0.7702, 0.7544, 0.7889], ["Sm", 0.2384, 0.7815, 0.0178], ["O", 0.0631, 0.5063, 0.849], ["O", 0.6239, 0.5391, 0.2152], ["Al", 0.2568, 0.5017, 0.1878], ["O", 0.543, 0.5816, 0.4907], ["O", 0.4016, 0.8984, 0.0115], ["O", 0.0198, 0.0169, 0.6407], ["O", 0.4516, 0.4446, 0.7258], ["O", 0.3694, 0.4016, 0.4848], ["O", 0.7787, 0.4927, 0.0134], ["Al", 0.4063, 0.336, 0.3483], ["O", 0.7547, 0.0088, 0.678], ["Al", 0.1464, 0.6304, 0.4278], ["Al", 0.9876, 0.8368, 0.9444], ["Al", 0.7644, 0.0545, 0.2735], ["O", 0.6798, 0.122, 0.9142], ["O", 0.4026, 0.4503, 0.2379], ["Sm", 0.2098, 0.2191, 0.1301], ["O", 0.0536, 0.6974, 0.9759], ["O", 0.3854, 0.1275, 0.133], ["Al", 0.6597, 0.5077, 0.9095], ["O", 0.5005, 0.973, 0.2595], ["Al", 0.0213, 0.6461, 0.7947], ["Al", 0.9866, 0.4712, 0.6073], ["O", 0.3832, 0.0872, 0.4558], ["O", 0.5369, 0.7455, 0.3241], ["O", 0.5268, 0.2406, 0.3349], ["O", 0.755, 0.6465, 0.4011], ["Sm", 0.3424, 0.4947, 0.8974], ["O", 0.8292, 0.9102, 0.4868], ["Sm", 0.7786, 0.271, 0.9889], ["O", 0.5363, 0.9481, 0.785], ["Al", 0.6509, 0.2657, 0.2419], ["O", 0.7233, 0.8631, 0.8951], ["Al", 0.5211, 0.0707, 0.3876], ["Al", 0.2927, 0.7266, 0.7171], ["O", 0.0574, 0.1728, 0.8121], ["O", 0.1241, 0.1751, 0.4931], ["O", 0.956, 0.3333, 0.9478], ["O", 0.3999, 0.3655, 0.0242], ["Al", 0.6778, 0.0023, 0.82], ["Al", 0.1128, 0.076, 0.9227], ["O", 0.0558, 0.1049, 0.0638], ["O", 0.9213, 0.7747, 0.8145], ["O", 0.1258, 0.1, 0.2767], ["O", 0.677, 0.0936, 0.3938], ["O", 0.7269, 0.1548, 0.1627], ["Al", 0.0008, 0.1624, 0.3817], ["Sm", 0.4953, 0.2006, 0.9911], ["O", 0.8942, 0.4991, 0.2199], ["O", 0.2552, 0.1383, 0.9424], ["O", 0.6896, 0.6256, 0.8155], ["O", 0.7092, 0.7695, 0.646], ["O", 0.2846, 0.605, 0.0768], ["O", 0.3491, 0.7036, 0.8582], ["O", 0.1147, 0.9205, 0.9146], ["Sm", 0.4235, 0.7727, 0.4856], ["O", 0.6081, 0.3321, 0.1084], ["O", 0.1385, 0.7199, 0.7204], ["Al", 0.6114, 0.6136, 0.3521], ["Al", 0.2363, 0.1049, 0.3986], ["Al", 0.2878, 0.2177, 0.8134], ["O", 0.6438, 0.3577, 0.8627], ["O", 0.4434, 0.217, 0.8055], ["O", 0.5708, 0.1937, 0.6243], ["O", 0.2568, 0.7369, 0.3924], ["O", 0.9154, 0.5823, 0.6879], ["O", 0.7479, 0.3375, 0.3366], ["Al", 0.0178, 0.0081, 0.1797], ["Al", 0.5568, 0.3212, 0.7277], ["Al", 0.0936, 0.1627, 0.6549], ["Sm", 0.8826, 0.781, 0.3372], ["O", 0.0446, 0.8627, 0.2387], ["O", 0.6595, 0.4035, 0.6268], ["O", 0.5512, 0.9334, 0.5129], ["Sm", 0.1697, 0.3664, 0.4521], ["O", 0.2499, 0.1389, 0.6847], ["O", 0.8899, 0.1601, 0.5049], ["O", 0.6114, 0.8144, 0.0838], ["O", 0.2696, 0.8881, 0.1918], ["O", 0.5301, 0.5541, 0.9857], ["O", 0.1936, 0.9548, 0.4331], ["O", 0.2217, 0.3533, 0.8329], ["Al", 0.0622, 0.3431, 0.8266], ["Al", 0.5911, 0.8513, 0.2307], ["Al", 0.7675, 0.5628, 0.1532], ["Sm", 0.5224, 0.7928, 0.9132], ["O", 0.7412, 0.9042, 0.2376], ["O", 0.1148, 0.5281, 0.5406], ["O", 0.3549, 0.6338, 0.6104], ["O", 0.176, 0.5245, 0.3191], ["O", 0.0069, 0.3127, 0.3429], ["O", 0.037, 0.7404, 0.4489], ["O", 0.3169, 0.8617, 0.6397], ["Al", 0.8793, 0.0267, 0.5805], ["Al", 0.3875, 0.9758, 0.1453], ["O", 0.1579, 0.4053, 0.1127], ["O", 0.8177, 0.7086, 0.1428], ["Al", 0.1818, 0.8561, 0.315], ["Sm", 0.0048, 0.5002, 0.0396], ["Al", 0.4363, 0.5033, 0.5824], ["Sm", 0.1204, 0.8655, 0.5856], ["Sm", 0.7379, 0.5729, 0.5907], ["Sm", 0.4317, 0.055, 0.6528], ["O", 0.042, 0.3319, 0.6608], ["O", 0.904, 0.916, 0.0499]]}, "structure_after_r2scan": {"lattice_angstrom": [[11.58, -0.268, 0.003], [-0.268, 11.423, -0.091], [0.003, -0.091, 11.178]], "sites_fractional": [["Sm", 0.7172, 0.2614, 0.5155], ["Al", 0.7692, 0.8419, 0.071], ["Al", 0.5105, 0.4487, 0.1149], ["Al", 0.8892, 0.408, 0.3466], ["Al", 0.6882, 0.9049, 0.5685], ["O", 0.2801, 0.2553, 0.3336], ["O", 0.8661, 0.4373, 0.5054], ["O", 0.9158, 0.0682, 0.2821], ["Al", 0.7727, 0.761, 0.7895], ["Sm", 0.2381, 0.7859, 0.0178], ["O", 0.0809, 0.5052, 0.8517], ["O", 0.6271, 0.5326, 0.2161], ["Al", 0.2659, 0.5066, 0.1973], ["O", 0.542, 0.5957, 0.4876], ["O", 0.4093, 0.9033, 0.0144], ["O", 0.0085, 0.0192, 0.639], ["O", 0.4456, 0.4434, 0.7374], ["O", 0.3823, 0.3999, 0.4908], ["O", 0.7748, 0.4911, 0.0137], ["Al", 0.4128, 0.334, 0.3522], ["O", 0.7527, 0.0166, 0.673], ["Al", 0.1359, 0.6336, 0.4278], ["Al", 0.9871, 0.8361, 0.9402], ["Al", 0.7666, 0.059, 0.2693], ["O", 0.6739, 0.1243, 0.9077], ["O", 0.4057, 0.4493, 0.2415], ["Sm", 0.218, 0.2227, 0.1306], ["O", 0.0474, 0.6976, 0.9695], ["O", 0.3845, 0.124, 0.1435], ["Al", 0.6585, 0.5094, 0.9092], ["O", 0.5069, 0.9705, 0.257], ["Al", 0.0236, 0.6398, 0.802], ["Al", 0.9792, 0.4648, 0.6115], ["O", 0.3837, 0.0821, 0.4491], ["O", 0.5437, 0.7445, 0.3151], ["O", 0.5308, 0.2433, 0.3387], ["O", 0.7547, 0.6451, 0.3989], ["Sm", 0.3339, 0.4914, 0.9042], ["O", 0.8182, 0.9152, 0.4804], ["Sm", 0.7766, 0.2762, 0.9857], ["O", 0.5422, 0.9435, 0.7792], ["Al", 0.6503, 0.2615, 0.2397], ["O", 0.731, 0.8723, 0.892], ["Al", 0.5229, 0.0664, 0.3886], ["Al", 0.2915, 0.7153, 0.7147], ["O", 0.0585, 0.1723, 0.8142], ["O", 0.1228, 0.1787, 0.4949], ["O", 0.9609, 0.3368, 0.9488], ["O", 0.398, 0.3552, 0.0284], ["Al", 0.68, 0.0036, 0.8158], ["Al", 0.1133, 0.0739, 0.9194], ["O", 0.0617, 0.1015, 0.0624], ["O", 0.9228, 0.7723, 0.8077], ["O", 0.1239, 0.1034, 0.2802], ["O", 0.6761, 0.0978, 0.3877], ["O", 0.726, 0.1551, 0.1588], ["Al", 0.0034, 0.1691, 0.3803], ["Sm", 0.4897, 0.1868, 0.9881], ["O", 0.8952, 0.5079, 0.2276], ["O", 0.2583, 0.1308, 0.9379], ["O", 0.6903, 0.6314, 0.8191], ["O", 0.7095, 0.7763, 0.6471], ["O", 0.2834, 0.6147, 0.0898], ["O", 0.344, 0.7008, 0.8601], ["O", 0.1113, 0.9209, 0.9025], ["Sm", 0.4225, 0.7648, 0.4798], ["O", 0.604, 0.3258, 0.1073], ["O", 0.1404, 0.7098, 0.7224], ["Al", 0.6124, 0.6168, 0.3485], ["Al", 0.2353, 0.108, 0.402], ["Al", 0.2836, 0.2117, 0.8083], ["O", 0.6466, 0.3633, 0.8482], ["O", 0.4348, 0.2158, 0.7977], ["O", 0.5721, 0.1946, 0.6283], ["O", 0.2461, 0.7422, 0.3954], ["O", 0.9139, 0.5662, 0.7042], ["O", 0.7544, 0.3346, 0.3271], ["Al", 0.0203, 0.0099, 0.1804], ["Al", 0.5449, 0.3232, 0.7256], ["Al", 0.0883, 0.1595, 0.6546], ["Sm", 0.8815, 0.7864, 0.3321], ["O", 0.0503, 0.8671, 0.2346], ["O", 0.6167, 0.4189, 0.6045], ["O", 0.5513, 0.9368, 0.5092], ["Sm", 0.1829, 0.3733, 0.4717], ["O", 0.24, 0.1271, 0.6815], ["O", 0.8911, 0.1631, 0.5006], ["O", 0.6158, 0.8103, 0.0771], ["O", 0.273, 0.8899, 0.2002], ["O", 0.5313, 0.5452, 0.9882], ["O", 0.1877, 0.9603, 0.4394], ["O", 0.2204, 0.343, 0.8276], ["Al", 0.0654, 0.3426, 0.8279], ["Al", 0.5935, 0.8531, 0.2233], ["Al", 0.7694, 0.5615, 0.1557], ["Sm", 0.5232, 0.7876, 0.9058], ["O", 0.7408, 0.9099, 0.2291], ["O", 0.0969, 0.5329, 0.5391], ["O", 0.3626, 0.6234, 0.6151], ["O", 0.185, 0.5257, 0.3282], ["O", 0.0092, 0.3197, 0.3461], ["O", 0.0325, 0.7421, 0.4493], ["O", 0.3183, 0.8528, 0.6434], ["Al", 0.8748, 0.031, 0.574], ["Al", 0.3904, 0.9752, 0.1523], ["O", 0.1708, 0.4108, 0.1131], ["O", 0.8125, 0.7094, 0.1388], ["Al", 0.1794, 0.8608, 0.3199], ["Sm", 0.0164, 0.5028, 0.0494], ["Al", 0.4586, 0.4996, 0.5892], ["Sm", 0.1185, 0.868, 0.601], ["Sm", 0.7371, 0.5768, 0.591], ["Sm", 0.4278, 0.0486, 0.6528], ["O", 0.0392, 0.3315, 0.6623], ["O", 0.9087, 0.9116, 0.0497]]}, "run_times": ["r²SCAN and HSE06 on the channel's crystal in our DFT code (4 atoms): 11 s on 16 vCPUs (Intel Xeon).", "melt and quench of the insulator on the channel with PET-MAD, 10 runs (302 atoms): 640 to 1,738 s each on 16 vCPUs (AMD EPYC, Intel Xeon).", "r²SCAN relaxation of the stack in our DFT code, 10 runs (392 atoms): 414 to 1,351 s each on 16 vCPUs (Intel Xeon).", "melt, quench and vibrations of the glass with PET-MAD, on its energy's gradient, 6 runs (115 atoms): 4,129 to 4,262 s each on 4 vCPUs (AMD EPYC).", "r²SCAN relaxation of the glass in our DFT code, 6 runs (115 atoms): 127 to 180 s each on 16 vCPUs (AMD EPYC, Intel Xeon).", "levels of the glass in our DFT code, once with HSE06 and twice with dielectric-dependent PBE0, 6 runs (115 atoms): 174 to 303 s each on 16 vCPUs (AMD EPYC, Intel Xeon)."]}